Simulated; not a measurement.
{"step": "Al(C2H5)F2* → Al(C2H5)F* + F*", "face": "RuAl(110)", "about": "Part of a network of reactions for the thermal atomic layer deposition of RuAl on itself. The slab was cut from the crystal at rev-vdW-DF2's lattice (a = 2.993 Å), and is 6.3 Å thick, with its lowest 50% of atoms held and Al and Ru outermost. In rev-vdW-DF2 its surface energy is 42% above that of the lowest face that was tried, (100), at chemical potentials midway between those of the film's equilibria with its two neighbouring solids. In rev-vdW-DF2's tests of this slab with Cl, CO and an adatom, a finer k-mesh than the energies' moved an energy of adsorption by up to 0.007 eV (0.4%), a wider cell (where the site was the same) by 0.01 eV (0.6%), and more held layers by 0.05 eV (2.7%), where the percentages are of those energies' mean size. The clean slab has no moment in rev-vdW-DF2, but r²SCAN+rVV10 has a magnetic state that is 1 meV an atom lower, which isn't used.", "method": "Plane-wave PAW DFT in our DFT code. rev-vdW-DF2 made the structures and vibrations, from starts that learned potentials proposed, and r²SCAN+rVV10, optB88-vdW and RPBE are single points on those structures. optB88-vdW is close kin to rev-vdW-DF2, so their agreement shows little, and RPBE has no dispersion, so it binds large fragments too weakly. A star marks what is adsorbed. Each fragment is alone in its cell on a clean face, where a film that grows is crowded and rough. Energies are electronic, with no zero-point energy unless they say so. The slab is Al32Ru32, with its lowest 32 atoms held, in a cell of 1.01 nm² by 25 Å, with a dipole correction. Its k-mesh is 2×2 shifted for structures and 3×3 for energies, which are extrapolated from a Gaussian smearing of 0.2 eV. Each energy had a search for lower electronic states. rev-vdW-DF2's also tested for a magnet, and the other methods have spin only where it found one. Wavenumbers are with the slab held still, so by the reduced mass the stretch of a bond to one of its atoms is too low, by up to about half where that atom is much the lighter. Reactants and products are each at their lowest found, and apart, from runs that aren't among those timed here. Free molecules and solids were relaxed in rev-vdW-DF2 too, in cells and meshes of their own, and each method has one cutoff for them and the slab. Atoms count as bonded within 1.22 times the sum of their covalent radii plus 0.1 Å, and hollows of different stacking aren't told apart.", "search": "The learned potential PET-MAD began 18 scans and 40 guesses with the bonds half made, and refined the lowest, which it also tried at 24 other places. Another learned potential climbed from 32 copies of the lowest tops. DFT tried 4 of the lowest paths, and a lower one may exist. Moves between sites and conformers are taken to be faster than the step. One calculator jumped between all these structures, which is the likely cause of any warning on its trajectory's energy.", "known_errors": ["Against 15 barriers of small molecules on Ru, Rh, Ir and NiAl, derived from measurements (three are those of functionals that match molecular beams, one of them RPBE), the mean absolute error was 0.41 eV (46% of the mean size) in rev-vdW-DF2, 0.50 (55%) in r²SCAN+rVV10, 0.35 (39%) in optB88-vdW and 0.16 (18%) in RPBE. On average rev-vdW-DF2 put the 7 from the gas 0.56 eV (77%) too low, the 5 splittings on the surface 0.29 eV (31%) too low and the 3 recombinations 0.28 eV (22%) too high. In rev-vdW-DF2, 29 differences between them of over 0.2 eV (0.87 on average) were 58% off, and 86% had the right sign. So rev-vdW-DF2 missed our pass mark (0.2 eV and 25%, with differences under 50% off and 85% right in sign). RPBE met it. Trends between faces are barely tested. No measured case had a halogen, a precursor or a large ligand, or was on Mo or a silicide.", "In all 26 whole reactions that were checked against tabulated enthalpies (of metal halides, carbonyls and RuO₄), all four methods put the way from the gaseous precursor to the film too far uphill, by a mean 1.6 to 1.9 eV a molecule (47% to 57% of the mean size). Their spread doesn't show this error, and how it's shared among the steps is unknown.", "A random 162 steps were searched again on PET-MAD alone, about three times as hard and from another seed. In rev-vdW-DF2 its top was over 0.1 eV lower (about 14% of a typical barrier) in 24, and that much higher in 11. Only 10 of the lower ones were converged saddles that lead to the products, and those were at most 0.5 eV lower.", "As a test of the program alone, VASP made r²SCAN+rVV10 single points on the same structures for 1099 steps of smaller fragments without spin. Its barriers differed from our DFT code's by a mean 0.004 eV (0.6% of their mean size), and by at most 0.03."], "outcome": "The top is a saddle that was converged on DFT's forces, with a negative curvature along its mode. DFT relaxations from its two sides gave the structures before and after it. Those could stop at 0.05 eV/Å, so either may be a shelf and no true minimum.", "top_above_the_reactants_eV": {"rev-vdW-DF2": 0.5, "r²SCAN+rVV10": 0.47, "optB88-vdW": 0.51, "RPBE": 0.52, "range": "0.05 eV, 10% of their mean size (0.04 eV without RPBE)"}, "top_above_the_free_molecule_eV": {"rev-vdW-DF2": -1.34, "r²SCAN+rVV10": -1.72, "optB88-vdW": -1.28, "RPBE": -0.17, "range": "1.55 eV, 137% of their mean size (0.44 eV without RPBE)", "signs": "agree"}, "reaction_energy_eV": {"rev-vdW-DF2": 0.58, "r²SCAN+rVV10": 0.64, "optB88-vdW": 0.57, "RPBE": 0.51, "range": "0.13 eV, 23% of their mean size (0.07 eV without RPBE)", "signs": "agree"}, "rates": {"about": "By transition-state theory, at kT/h over the highest in free energy of the top and the two sides, with no tunnelling, diffusion or count of equivalent paths. Where two fragments meet, a constant is per site, and is to be multiplied by both coverages. The adsorbate's atoms vibrate harmonically on a rigid slab, with imaginary modes and those under 50 cm⁻¹ raised to that, which understates the entropy of what is loosely bound.", "°C": [200, 300, 400], "forward": {"rev-vdW-DF2_zero_point_change_to_the_top_eV": -0.02, "rev-vdW-DF2_prefactor_over_the_top_at_300_°C_per_s": "1.1e+13", "log10_rate_constant_per_s": {"rev-vdW-DF2": [7.9, 8.8, 9.5], "r²SCAN+rVV10": [7.4, 8.7, 9.7], "optB88-vdW": [7.8, 8.7, 9.4], "RPBE": [7.7, 8.7, 9.3], "range": [0.5, 0.1, 0.4], "range_without_RPBE": [0.5, 0.1, 0.3]}}, "backward": {"rev-vdW-DF2_zero_point_change_to_the_top_eV": 0.0, "rev-vdW-DF2_prefactor_over_the_top_at_300_°C_per_s": "8.1e+11", "log10_rate_constant_per_s": {"rev-vdW-DF2": [12.8, 12.6, 12.5], "r²SCAN+rVV10": [13.0, 13.1, 13.1], "optB88-vdW": [12.6, 12.4, 12.3], "RPBE": [11.8, 11.8, 11.8], "range": [1.2, 1.3, 1.3], "range_without_RPBE": [0.4, 0.7, 0.8]}}, "from_the_gas": {"about": "Of an ideal gas that is trapped at every collision, and then either leaves or takes this step, on 15 sites a nm².", "collisions_per_site_and_s_at_10_Pa": [8300.0, 7600.0, 7000.0], "log10_chance_per_collision": {"rev-vdW-DF2": [0.0, 0.0, 0.0], "r²SCAN+rVV10": [0.0, 0.0, 0.0], "optB88-vdW": [0.0, 0.0, 0.0], "RPBE": [-3.8, -4.0, -4.2], "range": [3.8, 4.0, 4.2], "range_without_RPBE": [0.0, 0.0, 0.0]}}}, "in_rev-vdW-DF2": {"apart": {"Al(C2H5)F2*": "Al to 2 Al and 2 Ru; C to 1 Ru; H to 1 Ru; F to 1 Al", "Al(C2H5)F*": "Al to 2 Al and 2 Ru; C to 1 Ru", "F*": "F to 2 Al"}, "along_the_path": {"before": {"eV_against_the_top_on_the_structures_mesh": -0.49, "parting_Al1–F10_Å": 1.8, "bonded": "Al to 2 Al and 2 Ru; C to 1 Ru; H to 1 Ru; F to 1 Al"}, "top": {"eV_against_the_top_on_the_structures_mesh": 0.0, "parting_Al1–F10_Å": 2.79, "bonded": "Al to 2 Al and 2 Ru; C to 1 Ru; H to 1 Ru; F to 1 Al"}, "after": {"eV_against_the_top_on_the_structures_mesh": -0.01, "parting_Al1–F10_Å": 3.15, "bonded": "Al to 2 Al and 2 Ru; C to 1 Ru; H to 1 Ru; F to 1 Al"}}, "at_the_top": {"bonds_to_the_slab_Å": {"Al1–Ru(s)": [2.44, 2.47], "Al1–Al(s)": [2.81, 2.82], "C2–Ru(s)": [2.3], "H8–Ru(s)": [1.99], "F10–Al(s)": [1.78]}, "own_bonds_Å": {"Al1–C2": 2.38, "C2–C5": 1.53, "Al1–F9": 1.67}, "bader_charge_e": -0.14, "bader_charges_e": {"Al1": 1.97, "C2": -0.34, "C5": 0.03, "F9": -0.87, "F10": -0.87}, "work_function_eV": {"clean": 4.91, "with_it": 5.12}, "d_band_centre_of_the_bonded_atoms_when_clean_eV": -0.83, "largest_move_of_a_slab_atom_Å": 0.2, "wavenumbers_cm-1": "87i 59 69 90 101 121 186 193 205 248 263 347 396 448 610 801 894 957 983 1177 1278 1308 1378 1414 1441 2529 2816 2907 2911 3015", "structure_Å": "Al1 0.00 0.00 1.92; C2 1.83 1.48 2.29; H3 1.33 1.03 3.18; H4 2.80 0.95 2.32; C5 2.04 2.94 2.68; H6 1.11 3.51 2.77; H7 2.59 3.03 3.64; H8 2.73 3.51 1.97; F9 -0.49 -0.20 3.51; F10 2.33 -1.53 1.68; Al(s) -1.61 1.25 -0.03; Al(s) 1.74 -1.15 0.05; Ru(s) -0.85 -1.27 -0.02; Ru(s) 1.00 1.34 0.15; Ru(s) 2.71 3.66 -0.01"}}, "notes": ["No barrier was sought between the gas and its adsorbed state.", "In rev-vdW-DF2, r²SCAN+rVV10, optB88-vdW the top lies below the reactants or the products, so the barrier is only the rise to the higher of those."], "run_times": ["a search for a fragment's poses with the learned potential PET-MAD (74 atoms): 541 s on 16 vCPUs (AMD EPYC).", "a search for a step's saddles with the learned potential PET-MAD (74 atoms): 548 s on 16 vCPUs (Intel Xeon).", "rev-vdW-DF2 search for a saddle and its ends in our DFT code, with the learned potential PET-MAD choosing the steps, 2 runs (74 atoms): 495 to 940 s each on 16 vCPUs (AMD EPYC, Intel Xeon).", "rev-vdW-DF2 relaxation of a slab in our DFT code (64 atoms): 22 s on 16 vCPUs (AMD EPYC).", "rev-vdW-DF2 single point on a slab in our DFT code, with a search for lower electronic states, 3 runs (64 to 74 atoms): 15 to 615 s each on 16 vCPUs (AMD EPYC, Intel Xeon).", "r²SCAN+rVV10 single point on a slab in our DFT code, with a search for lower electronic states, 2 runs (64 to 74 atoms): 87 to 202 s each on 16 vCPUs (AMD EPYC, Intel Xeon).", "optB88-vdW single point on a slab in our DFT code, with a search for lower electronic states, 2 runs (64 to 74 atoms): 29 to 32 s each on 16 vCPUs (AMD EPYC).", "RPBE single point on a slab in our DFT code, with a search for lower electronic states, 2 runs (64 to 74 atoms): 24 to 31 s each on 16 vCPUs (AMD EPYC).", "searches for saddles and their ends with a learned potential, and not DFT (74 atoms): 19 s on one shared H100.", "rev-vdW-DF2 force constants of an adsorbate by finite differences in our DFT code, 2 runs (74 atoms): 365 to 788 s each on 16 vCPUs (AMD EPYC, Intel Xeon)."]}